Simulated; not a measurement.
{"formula": "SrMg9Al2", "space_group": "I4_1/amd", "property": "surface energy and work function", "of": {"face": "(1 0 1)", "terminations": ["Sr, with 2 Mg at 0.42 Å beneath it as cut", "2 Mg, with 2 Mg at 0.49 Å and 3 Mg at 0.88 Å beneath it as cut"]}, "method": {"name": "r²SCAN on a slab", "program": "dft", "known_error": "In our r²SCAN tests, work functions were 0.2 eV too low on average and up to 0.7 (37 faces of 16 crystals), and five elements' mean surface energies within 21% of measurement; compounds' are untested."}, "notes": ["The surface stress is rough: in our test on one face of a metal, it went from 0.8 to 1.9 N/m with the mesh and the thickness.", "The slab's two sides differ, so its energy and stress are their means, and any pair of numbers is in the order of the terminations.", "The slab is bare and stoichiometric. A learned potential (PET-OMat) chose its cut and starting positions, from which r²SCAN relaxed it, with its middle held. A reconstruction may have been missed, and no other thickness was tried."], "values": {"mean_surface_energy_J_per_m2": 0.73, "work_function_eV": [3.2, 3.75], "mean_tensile_surface_stress_averaged_over_directions_N_per_m": 0.9, "outer_atoms_move_out_from_slab_middle_A": [{"Sr": -0.33}, {"Mg": -0.1}]}, "structure": {"origin_choice": 2, "cell": {"a": 12.123, "c": 7.771}, "sites": [["Sr", "4a", 0, 0.75, 0.125], ["Mg", "4b", 0, 0.25, 0.375], ["Mg", "32i", 0.1233, 0.049, 0.1848], ["Al", "8d", 0, 0, 0.5]], "relaxed_in": "r²SCAN", "starting_structure": "a calculated one from the Alexandria database", "slab": {"atoms": 48, "thickness_A": 13.1, "surface_cell": {"a": 9.41, "b": 9.41, "gamma": 80.2}}}, "ground_state": {"method": "r²SCAN", "program": "dft", "energy_above_hull_meV_per_atom": 18, "magnetic_order": "none"}, "notes_on_the_results": {"notes": ["The cut breaks 18.3 Mg–Mg (2.99 to 3.24 Å), 16.0 Sr–Mg (3.74 to 3.95 Å) and 5.7 Mg–Al (2.93 to 3.18 Å) bonds per nm², for the two new faces together.", "Another cut of this face gives 0.72 J/m², as the mean of its two sides.", "Another cut of this face gives 0.8 J/m²."]}, "run_times": {"this_property": ["The learned potential PET-OMat, first guess at the structure, which DFT may not use (24 atoms): 11 s on 4 vCPUs (AMD EPYC).", "The learned potential PET-OMat, screening and relaxations of candidate slabs, 3 runs (at most 112 atoms): from 2.1 min (1 face) to 7.7 min (13 faces) on 16 vCPUs (AMD EPYC), summing to 12 min.", "r²SCAN relaxation in a fixed cell, 7 runs (cell with vacuum): from 58 s (48 atoms, 16 k-points, 4 steps) to 5.2 min (96 atoms, 15 k-points, 5 steps) on 16 vCPUs (Intel Xeon), summing to 17 min.", "r²SCAN single point, 12 runs: from 48 s (24 atoms, 385 k-points) to 5.4 min (96 atoms, 28 k-points, cell with vacuum) on 16 vCPUs, summing to 29 min.", "Together these used 15 vCPU-hours.", "These runs were for 7 cuts of its faces together."]}}